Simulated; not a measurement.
{"material": "amorphous SiO₂/largely crystalline HfO₂ with an oxide layer of 75% La and 25% Ac", "family": "dipole layers between amorphous silica and largely crystalline hafnia", "design": {"dopant": "Ac", "codopant": "La", "share": 75}, "added_cations_1e14_per_cm2": {"Ac": 1.81, "La": 5.44}, "method": "Learned potentials made this structure. NEP89 quenched the two films, and PET-MAD relaxed them, and then, with every mass set to 25 u, melted the middle of the stack at 5000 K, held it at 3200 K for 4.5 ps, cooled it to 1400 K in 9 ps and then to 100 K, and relaxed it. r²SCAN at 500 eV (PAW, Γ point, dipole correction) then relaxed it for up to 12 steps, towards 0.12 eV/Å. Atoms tagged 0 stayed where the potentials put them, and those tagged 2 moved as one body. The undoped stacks' and crystalline oxides' values were calculated beforehand in the DFT code, with the same PAW files. A threshold shift is the vacuum step of a blank, which is the same stack with a layer of HfO₂, less this stack's.", "check_against_measurements": "This method missed its check: for six elements, differences between mean shifts were 0.32 V off, where 0.25 was allowed and predicting no change gives 0.44. That supports a large change's direction, and not its size. The other quantities are unchecked. No measured shift was compared for Ac.", "limits": "There is no silicon channel, gate metal or fixed charge, and the layer was put at the interface by hand. The potentials have no explicit long-range electrostatics. PET-MAD's energies favour large dipoles more than r²SCAN's do, so it probably exaggerates differences between layers. The slab's free faces can set its gap. The melt's height is fixed by an assumed volume for each oxide, which the added thickness mostly repeats.", "note": "This is one small glass. Its step scatters from glass to glass by 0.6 to 1.2 V, depending on the layer, so only the mean of many is a prediction. A state's shares are as the DFT code divides it among the atoms, and another division would give other shares.", "zero_of_the_shifts": "The blank only adds HfO₂ to HfO₂, which should shift nothing, yet its vacuum step lies 0.26 ± 0.05 V from that of the stack with no layer, for an unknown cause. So the zero of these shifts is unsure by about that much, and those from the blank were mostly more negative than the measured ones.", "threshold_shift_of_all_cells_V": {"mean": -0.598, "standard_error": 0.068, "cells": 128, "mean_from_the_stack_with_no_layer": -0.333}, "r2SCAN": {"vacuum_step_hafnia_less_silica_eV": -0.928, "slab_gap_eV": 3.896, "highest_filled_state_shares": {"O": 0.94, "Si": 0.0, "Hf": 0.04, "La": 0.0, "Ac": 0.01}, "lowest_empty_state_shares": {"O": 0.49, "Si": 0.02, "Hf": 0.04, "La": 0.39, "Ac": 0.05}, "threshold_shift_V": -0.698, "largest_force_left_eV_per_angstrom": 0.338, "dopants": {"Ac": {"effective_coordination_number": 5.61, "oxygen_bond_angstrom": 2.509, "share_of_its_oxygens_on_Si": 0.18, "share_of_its_oxygens_on_Hf": 0.82}, "La": {"effective_coordination_number": 5.48, "oxygen_bond_angstrom": 2.424, "share_of_its_oxygens_on_Si": 0.5, "share_of_its_oxygens_on_Hf": 0.54}}, "Si_O_Si_bridges": 43, "oxygens_on_one_Si": 10, "O_O_bonds": 0}, "structure_from_the_learned_potentials": {"cell_angstrom": [10.5, 10.5, 30.0], "elements": "O Si O O O O O O O O O O O Si Si Si O O Si Si O O O O Si Si O Si Si O Si O Si O O O O Si O Si Si O O O Si O O O O O Si O O O O O O O Si O Si O Si O O Si Si Si Si O O O O Hf O O O Hf O O O Hf O O Hf O O Hf Hf O O Hf O O O O Hf O O O O Hf Hf O Hf O Hf Hf O Hf O O O Hf O O Hf O O Hf O O O Hf Hf O Hf O O O O Hf Hf O O Hf O O O O O Hf O O La O La O La O O O O O O La O Ac O O O La Ac La", "tags": "10011000111011110011001000001110011011000111110101101001111000011100110012112122211122112221111112212122222121121222112122112111221221122111222111111111111111111111", "positions_angstrom": [[9.252, 6.647, 12.414], [8.002, 7.991, 6.294], [7.133, 3.147, 7.665], [7.899, 6.549, 9.688], [2.057, 6.161, 11.161], [8.863, 3.274, 5.757], [6.727, 7.056, 5.907], [1.797, 2.548, 8.744], [9.4, 9.14, 13.2], [3.329, 4.032, 10.51], [2.992, 8.454, 10.302], [3.029, 1.208, 6.83], [6.812, 8.247, 12.218], [6.03, 9.634, 12.192], [8.694, 3.038, 13.721], [2.294, 7.695, 11.517], [7.755, 9.486, 5.632], [6.931, 1.698, 5.408], [3.724, 3.503, 11.989], [4.215, 8.391, 14.136], [6.109, 5.636, 8.04], [7.339, 0.576, 7.769], [0.682, 4.325, 9.92], [2.779, 5.827, 8.646], [5.842, 5.8, 6.453], [6.678, 1.872, 8.536], [9.803, 2.257, 8.213], [6.895, 0.259, 6.21], [4.442, 8.919, 9.728], [0.309, 6.541, 14.626], [9.376, 6.205, 14.015], [10.271, 7.116, 8.425], [10.006, 3.238, 6.894], [3.105, 7.994, 12.927], [2.365, 2.734, 12.496], [5.298, 10.439, 6.212], [5.837, 5.433, 10.727], [6.568, 2.044, 11.674], [10.113, 4.796, 7.34], [2.876, 5.554, 7.046], [8.895, 7.682, 9.084], [7.003, 2.036, 10.11], [7.551, 3.093, 12.493], [5.084, 9.854, 10.891], [9.673, 8.19, 11.931], [4.162, 4.686, 13.016], [8.03, 8.326, 7.879], [5.02, 2.487, 11.894], [1.516, 6.285, 6.461], [10.202, 2.764, 13.197], [0.923, 1.95, 12.468], [4.183, 9.732, 8.378], [6.846, 0.558, 12.314], [0.881, 2.665, 6.245], [4.234, 6.1, 6.322], [9.26, 8.565, 10.41], [7.19, 8.511, 16.853], [0.835, 8.283, 11.916], [2.184, 5.048, 9.98], [3.01, 3.944, 6.853], [10.464, 6.344, 7.001], [6.355, 4.455, 5.638], [4.367, 0.51, 7.416], [8.781, 4.661, 14.125], [0.369, 1.847, 10.881], [6.289, 6.312, 9.477], [2.219, 2.569, 7.164], [7.271, 3.165, 6.052], [0.4, 2.725, 9.498], [5.434, 7.698, 9.452], [9.401, 7.14, 5.995], [5.075, 1.674, 8.318], [7.353, 10.088, 20.597], [9.133, 10.14, 24.164], [7.258, 3.901, 17.529], [0.365, 2.034, 20.958], [5.633, 8.677, 22.77], [9.279, 6.198, 20.343], [2.133, 0.9, 22.584], [2.134, 3.425, 22.772], [7.384, 0.934, 24.54], [7.377, 8.768, 18.995], [2.373, 4.653, 19.141], [1.593, 7.413, 18.681], [7.382, 7.558, 23.06], [3.882, 6.184, 24.531], [7.411, 7.47, 20.84], [3.83, 3.154, 19.082], [2.134, 10.142, 24.165], [3.884, 8.992, 24.592], [9.131, 0.894, 22.581], [5.528, 0.546, 20.365], [7.316, 2.034, 20.992], [8.898, 10.188, 18.56], [9.056, 2.394, 19.182], [3.89, 2.076, 20.86], [7.253, 3.383, 19.483], [3.884, 0.934, 24.535], [2.134, 8.675, 22.773], [5.966, 7.086, 18.67], [5.634, 6.151, 22.579], [1.942, 6.245, 20.439], [3.883, 2.309, 23.065], [9.133, 3.42, 22.775], [5.634, 4.893, 24.161], [7.38, 3.744, 24.59], [3.882, 7.56, 23.062], [0.346, 3.438, 19.35], [7.382, 8.992, 24.587], [2.082, 0.649, 20.475], [3.698, 10.019, 20.312], [0.385, 3.741, 24.59], [10.242, 9.129, 16.255], [5.634, 10.143, 24.164], [9.135, 8.671, 22.772], [0.381, 6.182, 24.54], [9.082, 0.757, 20.403], [3.867, 6.984, 20.772], [9.137, 6.144, 22.579], [0.169, 9.066, 18.34], [2.128, 6.148, 22.581], [3.884, 3.743, 24.59], [7.575, 4.995, 20.557], [3.932, 5.175, 15.062], [0.383, 7.555, 23.066], [5.156, 9.62, 13.609], [5.779, 6.196, 20.469], [1.893, 10.024, 17.788], [0.384, 8.991, 24.592], [7.383, 6.185, 24.532], [5.743, 2.01, 18.903], [2.133, 4.892, 24.163], [7.382, 2.307, 23.066], [0.362, 7.406, 20.982], [5.265, 4.464, 19.625], [0.384, 2.306, 23.064], [5.633, 3.426, 22.77], [9.138, 7.595, 18.771], [0.381, 10.086, 20.16], [0.416, 4.87, 20.814], [5.636, 0.9, 22.583], [9.134, 4.892, 24.164], [0.381, 0.932, 24.536], [2.043, 2.02, 18.979], [6.2, 2.423, 16.383], [5.023, 7.011, 14.382], [8.196, 9.464, 15.214], [5.741, 4.486, 15.434], [1.13, 9.036, 14.357], [2.33, 4.086, 15.324], [3.966, 2.724, 17.108], [0.538, 3.327, 17.283], [3.344, 8.954, 15.363], [5.651, 9.842, 18.673], [8.179, 6.996, 14.793], [6.526, 5.941, 12.728], [9.705, 5.071, 18.679], [1.894, 1.871, 16.31], [8.152, 2.057, 14.872], [3.405, 6.359, 16.565], [1.167, 0.663, 13.422], [7.045, 6.136, 16.766], [1.054, 5.616, 16.855], [3.733, 8.54, 18.015]]}, "structure_after_r2SCAN": {"cell_angstrom": [10.5, 10.5, 30.0], "elements": "O Si O O O O O O O O O O O Si Si Si O O Si Si O O O O Si Si O Si Si O Si O Si O O O O Si O Si Si O O O Si O O O O O Si O O O O O O O Si O Si O Si O O Si Si Si Si O O O O Hf O O O Hf O O O Hf O O Hf O O Hf Hf O O Hf O O O O Hf O O O O Hf Hf O Hf O Hf Hf O Hf O O O Hf O O Hf O O Hf O O O Hf Hf O Hf O O O O Hf Hf O O Hf O O O O O Hf O O La O La O La O O O O O O La O Ac O O O La Ac La", "tags": "10011000111011110011001000001110011011000111110101101001111000011100110012112122211122112221111112212122222121121222112122112111221221122111222111111111111111111111", "positions_angstrom": [[9.166, 6.912, 12.257], [8.002, 7.991, 6.294], [7.133, 3.147, 7.665], [7.922, 6.542, 9.686], [1.952, 6.207, 11.136], [8.863, 3.274, 5.757], [6.727, 7.056, 5.907], [1.797, 2.548, 8.744], [9.405, 9.458, 12.955], [3.306, 4.094, 10.443], [3.087, 8.421, 10.334], [3.029, 1.208, 6.83], [6.75, 8.45, 12.323], [5.91, 9.779, 12.193], [8.713, 3.34, 13.551], [2.251, 7.729, 11.501], [7.755, 9.486, 5.632], [6.931, 1.698, 5.408], [3.706, 3.621, 11.93], [4.079, 8.49, 14.111], [6.109, 5.636, 8.04], [7.339, 0.576, 7.769], [0.652, 4.345, 9.884], [2.779, 5.827, 8.646], [5.842, 5.8, 6.453], [6.678, 1.872, 8.536], [9.803, 2.257, 8.213], [6.895, 0.259, 6.21], [4.494, 8.939, 9.724], [0.158, 6.98, 14.405], [9.231, 6.527, 13.861], [10.271, 7.116, 8.425], [10.006, 3.238, 6.894], [2.979, 7.998, 12.948], [2.37, 2.814, 12.427], [5.298, 10.439, 6.212], [5.817, 5.448, 10.709], [6.543, 2.157, 11.652], [10.113, 4.796, 7.34], [2.876, 5.554, 7.046], [8.895, 7.682, 9.084], [7.004, 2.028, 10.103], [7.551, 3.237, 12.369], [5.115, 9.979, 10.802], [9.67, 8.406, 11.783], [4.055, 4.812, 12.954], [8.03, 8.326, 7.879], [5.005, 2.614, 11.844], [1.516, 6.285, 6.461], [10.221, 3.13, 13.016], [0.882, 2.166, 12.4], [4.183, 9.732, 8.378], [6.738, 0.704, 12.41], [0.881, 2.665, 6.245], [4.234, 6.1, 6.322], [9.221, 8.726, 10.27], [6.918, 9.169, 16.502], [0.83, 8.458, 11.76], [2.136, 5.093, 9.968], [3.01, 3.944, 6.853], [10.464, 6.344, 7.001], [6.355, 4.455, 5.638], [4.367, 0.51, 7.416], [8.714, 4.953, 13.904], [0.344, 1.884, 10.852], [6.308, 6.317, 9.48], [2.219, 2.569, 7.164], [7.271, 3.165, 6.052], [0.389, 2.749, 9.472], [5.514, 7.744, 9.447], [9.401, 7.14, 5.995], [5.075, 1.674, 8.318], [7.114, 10.838, 20.23], [8.857, 10.913, 23.801], [7.042, 4.682, 17.263], [0.14, 2.775, 20.595], [5.357, 9.449, 22.408], [9.012, 6.946, 20.015], [1.857, 1.672, 22.221], [1.858, 4.198, 22.409], [7.108, 1.706, 24.177], [7.131, 9.504, 18.614], [2.089, 5.313, 18.874], [1.372, 8.092, 18.346], [7.106, 8.331, 22.697], [3.606, 6.957, 24.169], [7.12, 8.231, 20.501], [3.604, 3.891, 18.614], [1.858, 10.914, 23.802], [3.608, 9.765, 24.229], [8.855, 1.667, 22.218], [5.301, 1.328, 20.024], [7.003, 2.774, 20.645], [8.671, 10.926, 18.187], [8.764, 3.142, 18.878], [3.628, 2.872, 20.463], [6.967, 4.164, 19.183], [3.608, 1.707, 24.172], [1.858, 9.448, 22.41], [5.642, 7.904, 18.385], [5.358, 6.924, 22.216], [1.66, 6.942, 20.109], [3.607, 3.082, 22.702], [8.857, 4.192, 22.413], [5.357, 5.666, 23.798], [7.104, 4.517, 24.227], [3.606, 8.333, 22.699], [0.081, 4.179, 19.034], [7.106, 9.765, 24.224], [1.838, 1.425, 20.103], [3.464, 10.784, 19.991], [0.109, 4.514, 24.227], [10.049, 9.652, 15.984], [5.358, 10.916, 23.801], [8.859, 9.444, 22.409], [0.105, 6.955, 24.177], [8.834, 1.478, 20.034], [3.581, 7.752, 20.399], [8.861, 6.916, 22.216], [-0.074, 9.721, 18.034], [1.852, 6.921, 22.219], [3.608, 4.516, 24.227], [7.295, 5.768, 20.239], [3.79, 5.044, 15.096], [0.107, 8.327, 22.703], [4.886, 9.777, 13.496], [5.501, 6.949, 20.135], [1.655, 10.704, 17.482], [0.108, 9.764, 24.229], [7.107, 6.958, 24.169], [5.477, 2.772, 18.543], [1.857, 5.665, 23.8], [7.106, 3.08, 22.703], [0.106, 8.161, 20.618], [4.989, 5.224, 19.265], [0.108, 3.079, 22.701], [5.357, 4.199, 22.407], [8.88, 8.35, 18.495], [0.136, 10.847, 19.815], [0.129, 5.603, 20.542], [5.36, 1.673, 22.22], [8.857, 5.664, 23.801], [0.105, 1.704, 24.173], [1.873, 2.719, 18.548], [6.349, 2.895, 16.171], [4.983, 7.191, 14.395], [8.008, 9.906, 14.77], [5.862, 4.667, 14.901], [1.038, 9.327, 14.234], [1.919, 4.527, 14.965], [3.862, 3.474, 16.533], [0.212, 3.978, 17.003], [3.195, 9.048, 15.336], [5.425, 10.653, 18.315], [8.025, 7.266, 14.653], [6.37, 5.99, 12.779], [9.511, 5.831, 18.384], [1.439, 2.383, 15.978], [8.278, 2.334, 14.734], [3.546, 6.358, 16.507], [1.016, 0.982, 13.489], [6.398, 6.78, 16.398], [0.942, 6.217, 16.586], [3.523, 9.28, 17.934]]}, "run_times": ["melt and quench of 2 cells with the learned potential PET-MAD, 64 runs (164 atoms): 1,995 to 6,386 s each on 4 vCPUs (AMD EPYC, Intel Xeon).", "r²SCAN relaxation, 128 runs (164 atoms): 280 to 3,078 s each on 16 vCPUs (AMD EPYC, Intel Xeon).", "HSE06 single point, 4 runs (164 atoms): 790 to 1,304 s each on 16 vCPUs (AMD EPYC, Intel Xeon)."]}